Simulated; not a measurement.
{"formula": "Mg4Ta2O9", "space_group": "P-3c1", "property": "point defect", "of": {"defect": "Yb on Mg's site", "site": ["Mg", "4d", "1/3", "2/3", 0.0162]}, "method": {"name": "r²SCAN supercell at one k-point, searched from several starting structures in PBEsol, corrected for its size, and set against HSE06's band edges", "program": "VASP 6.6.1, with our DFT code for the band edges and the permittivity, and pydefect 0.10.1 for the correction", "known_error": "Levels of a 4f shell weren't checked against measurement, but in r²SCAN Eu's lay 1.1 and 2.9 eV nearer the valence band, in two crystals, than an empirical model of spectra puts them; formation energies were 0.5 eV off for Schottky and Frenkel pairs, nearly all in halides, and a like calculation of neutral oxygen vacancies was 0.8 eV off."}, "notes": ["The band edges are HSE06's, by our DFT code, 6.0 eV apart. Aligned by the mean electrostatic potential, HSE06's valence-band top lies 0.79 eV below r²SCAN's, and its conduction-band bottom 0.33 eV above r²SCAN's, whose gap is 4.83 eV with the supercell's settings. These values leave out spin–orbit coupling, which narrows the ground state's gap by 0.06 eV. Unless it is said below, a deep level stays put while those edges move, so its depth changes by that edge's shift.", "An electron that might trap itself beside it wasn't sought. An element's sites are numbered in the order in which the structure lists them.", "The remaining notes are on the crystal's structure and ground state.", "In a wide-gap oxide of Ti, V, Nb, Ta, Mo or W, the gap in r²SCAN is typically 0 to 15% below the measured edge of absorption, by our tests."], "caution": "Some of these results are doubtful; see the notes after them.", "structure": {"cell": {"a": 5.156, "c": 14.03}, "sites": [["Mg", "4d", "1/3", "2/3", 0.0162], ["Mg", "4d", "1/3", "2/3", 0.3094], ["Ta", "4c", 0, 0, 0.1426], ["O", "6f", 0.2885, 0, 0.25], ["O", "12g", 0.0287, 0.3467, 0.9153]], "relaxed_in": "r²SCAN", "starting_structure": "a measured one from the Crystallography Open Database"}, "values": {"stable_charges": null, "transition_levels": null, "formation_energy_with_fermi_level_at_valence_band_top_eV": null, "formation_energy_with_fermi_level_in_mid_gap_eV": null}, "ground_state": {"method": "r²SCAN", "program": "our DFT code", "energy_above_hull_meV_per_atom": 0, "magnetic_order": "none"}, "notes_on_the_results": {"notes": ["Charges from +2 to −2 were calculated, in a supercell of 120 atoms whose images lie 10.3 Å apart. There, at one mean-value k-point, away from Γ, VASP relaxed 38 defect structures with PBEsol, and then, with r²SCAN, the best at each charge that the defect held. A relaxation stops, often at its first step in the second functional, once it is predicted to gain under 4 meV more in the first or 8 meV in the second, and that gain is counted. One that runs out of steps may have up to 50 meV left. The size correction (after Kumagai and Oba) uses a static permittivity of 11.4 to 12.9 by axis. Each of two sites of Mg had its own search through the charges. The numbers here are for the site Mg1.", "The defect's levels aren't settled, since at a charge of +2, 0 and −2 a run didn't finish or didn't settle.", "On Mg2 the levels aren't settled, since at a charge of +2, 0 and −2 a run didn't finish or didn't settle. So a lower state on another site may have been missed."]}, "run_times": {"this_property": ["Our DFT code, HSE06 single point with band energies (30 atoms, 36 k-points, bands at 3 k-points): 1.7 min on 16 vCPUs (AMD EPYC).", "Our DFT code, r²SCAN single point with band energies (30 atoms, 72 k-points, bands at 4 k-points): 19 s on 4 vCPUs (Intel Xeon 6975P-C).", "Our DFT code, r²SCAN DFPT Γ-point phonons, permittivity and Born charges with their ground state (30 atoms, 36 k-points, further k-points of its own for the field's response): 61 s on 16 vCPUs (AMD EPYC).", "pydefect, finite-size charge corrections, 2 runs: 3 s each on 4 vCPUs (AMD EPYC).", "Its runs, timed or not, include those on the perfect crystal, and any on an element, but not those behind its hull of competing phases."]}}